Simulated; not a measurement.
{"film": "amorphous silicon oxycarbide with 9% C and no H", "guest": "W", "method": "Plane-wave PAW DFT in our DFT code, at Γ, in fixed periodic cells with one added atom of the guest. Many starts were proposed by a learned potential, and r²SCAN found every structure here, with a cutoff of 330 eV, coarse grids and a held total spin. Energies are single points at those structures, with a free spin and the program's search for lower electronic states, in r²SCAN, r²SCAN+rVV10 and PBEsol at 570 eV, and in HSE06 and DD-PBE0 at 510 eV. (The cutoffs are smooth, and the program's warnings quote their upper ends, 10% higher.) Another method may prefer another site, spin or path than r²SCAN's. DD-PBE0 is PBE0 with 1/ε∞ of exact exchange, here 0.39. A full shell with a wide gap was tested for a magnetic state only in r²SCAN. There is no spin–orbit coupling, and no thermal or zero-point term. A cell's highest filled and lowest empty Kohn–Sham levels are given where they lie at the guest, shifted for its images, which can put them outside the gap.", "cells": "The film is modelled by 5 periodic cells, with no surface, which were chosen from 12 for a low energy and a wide gap. Each was built from chosen groups, with no dangling bond, by Wooten, Winer and Weaire's bond switching on our own rough springs, at a chosen 2.3 g/cm³, so its chemistry is assumed, and a deposited film has more defects. The learned potential PET-MAD-S 1.6 then relaxed each, with or without a brief anneal, and kept whichever of 50 or more local disturbances lowered it, and r²SCAN+rVV10 relaxed it to zero stress. This record uses 3 of them.", "check_against_measurements": "We found no measured energy of solution or charge level to check these against. Ten ions' bonds in silica, two silicate glasses and As₂Se₃ were a mean of 3.7% from those in X-ray absorption, and mostly too long, which missed our mark of 3%. The measured ions have compensating charges nearby, which these lack, and six are in a glass of another composition.", "known_errors": "Cells scatter by a median 0.14 eV, and in 10 trials another seed's first search moved the stablest energy by a mean of 0.15 eV (each about 6% of a typical one), and at worst by 0.65 eV. In cells four times as large, 9 energies at charge +1 moved by a mean of 0.02 eV (about 1%), 16 at +2 by 0.10 eV (2%), and 10 at higher charges by 0.25 eV (5%), and at worst by 0.53 eV. About a tenth of charged sites have a potential that is centred away from the guest, and can be further off. VASP's r²SCAN, at the same structures, differed from 21 energies of solution by a mean of 0.04 eV (1.5%). A search twice as hard found a site over 0.1 eV lower for 16 of 81 charges, and ended that much higher for 3. Real films have rarer and deeper sites, and other defects, than a few small cells do, and their density may differ.", "film_alone": {"atoms_in_a_cell": {"Si": 42, "C": 10, "O": 64}, "density_g_per_cm3": 2.38, "r²SCAN_permittivity_at_Γ_as_a_median_of_three_cells": {"static": 4.67, "optical": 2.57}, "gap_at_Γ_eV": {"r²SCAN": 5.34, "r²SCAN+rVV10": 5.29, "PBEsol": 4.69, "HSE06": 6.15, "DD-PBE0": 8.11}}, "definitions": "An energy of solution is that of moving one atom from its own crystal (bcc W, relaxed in each semilocal method on a dense mesh), or from the vacuum, to the lowest site found in a cell. Any electrons go to or from the middle of that method's gap. A real contact sets another Fermi level, and each eV higher adds the charge × 1 eV, so a negative energy needn't mean that the metal dissolves. A charge is the whole cell's, and needn't be the guest's oxidation state. Its images are corrected by Kumagai and Oba's scheme. Charges from 0 to +3 were tried. A learned potential relaxed over 100 starts in a cell, in its voids and its bonds, and at each charge r²SCAN relaxed the lowest few and some others. The guest replaces no atom, so a slow reaction with the film could end lower. A charge has values only if r²SCAN leaves no loose electron, hole or spin in the film in at least half of the cells, though the film's own bonds may take up or give a pair of electrons. A level under 0 or over the gap lies in a band. Two of the film's atoms count as bonded up to 0.33 Å over their covalent radii's sum, unless both are Si, Ge, B or P and they share two or more N, O or C neighbours. A bond is listed as broken or made only if their distance also changes by over 0.5 Å, and a metal's contacts with metals, Si or Ge aren't listed.", "stablest_charge_at_mid-gap": {"r²SCAN": "0", "r²SCAN+rVV10": "0", "PBEsol": "0", "HSE06": "0", "DD-PBE0": "0"}, "its_mean_energy_of_solution_eV": {"from_its_crystal": {"r²SCAN": 4.49, "r²SCAN+rVV10": 4.54, "PBEsol": 4.62}, "from_the_free_atom": {"r²SCAN": -3.43, "r²SCAN+rVV10": -3.82, "PBEsol": -4.53, "HSE06": -3.11, "DD-PBE0": -2.75}}, "references'_moments_μB": {"the_free_atom": 6.0}, "mean_charge_levels_over_the_valence_edge_eV": {"r²SCAN": {"+3/+2": 0.4, "+2/+1": 1.05, "+1/0": 2.36}, "r²SCAN+rVV10": {"+3/+2": 0.36, "+2/+1": 1.05, "+1/0": 2.39}, "PBEsol": {"+3/+2": 0.09, "+2/+1": 1.02, "+1/0": 2.06}, "HSE06": {"+3/+2": 1.09, "+2/+1": 1.55, "+1/0": 2.9}, "DD-PBE0": {"+3/+2": 2.28, "+2/+1": 2.47, "+1/0": 4.0}}, "methods_agree_on": {"the_stablest_charge": true, "the_sign_from_its_crystal": true, "the_sign_from_the_free_atom": true}, "by_charge": {"0": {"mean_from_its_crystal_eV": {"r²SCAN": 4.49, "r²SCAN+rVV10": 4.54, "PBEsol": 4.62}, "mean_from_the_free_atom_eV": {"r²SCAN": -3.43, "r²SCAN+rVV10": -3.82, "PBEsol": -4.53, "HSE06": -3.11, "DD-PBE0": -2.75}, "r²SCAN_lowest_sites": {"cell 1": {"from_its_crystal_eV": 4.27, "film's_bonds_changed": {"broken": {"Si–C": 2, "Si–O": 1}, "made": {"Si–Si": 1, "Si–O": 1}}, "neighbours_Å": "O 1.92, C 2.26, C 2.32, Si 2.36, Si 2.51, O 2.86", "guest's_Bader_charge_e": 1.1, "cell's_moment_μB": 2.0, "guest's_Hirshfeld_moment_μB": 1.29, "highest_filled_level": {"over_the_film's_valence_edge_eV": 2.5, "share_on_the_guest": 0.53}, "lowest_empty_level": {"over_the_film's_valence_edge_eV": 3.66, "share_on_the_guest": 0.42}, "atoms_within_3.6_Å_of_the_guest_xyz": "O 1.13 -1.40 -0.67; C -2.11 0.77 0.26; C -0.05 0.81 2.17; Si 1.62 1.72 -0.02; Si 0.01 1.77 -1.78; Si -1.78 0.29 2.00; O -1.45 -1.15 -2.19; O -1.84 -1.37 2.00; O 1.68 2.16 -1.61; Si -2.07 2.56 0.00; O 2.26 -1.08 2.14; Si -0.05 2.62 2.03; O 2.85 1.45 1.00; O 0.07 -3.13 1.25; O 0.98 3.26 0.72; O -0.63 1.23 -3.20; Si 1.68 -2.71 -1.43; Si -0.69 -0.38 -3.42; O 0.86 -0.79 -3.40"}, "cell 2": {"film's_bonds_changed": {"broken": {"Si–O": 2}}, "neighbours_Å": "O 1.68, O 2.24, Si 2.43, Si 2.44", "guest's_Bader_charge_e": 1.11, "cell's_moment_μB": 0, "highest_filled_level": {"over_the_film's_valence_edge_eV": 2.38, "share_on_the_guest": 0.69}, "lowest_empty_level": {"over_the_film's_valence_edge_eV": 4.04, "share_on_the_guest": 0.58}, "atoms_within_3.6_Å_of_the_guest_xyz": "O -0.09 -1.43 0.87; O 1.44 1.40 -0.98; Si -2.08 1.14 0.54; Si -0.82 -0.77 -2.17; O 0.74 -1.11 -2.80; O -2.14 2.11 -0.82; Si 0.93 3.02 -1.17; O 0.09 3.40 0.11; O -2.08 2.22 1.79; Si 2.59 0.99 -2.21; O -3.52 0.35 0.67"}, "cell 3": {"from_its_crystal_eV": 4.09, "film's_bonds_changed": {"broken": {"Si–O": 2}, "made": {"Si–Si": 1}}, "neighbours_Å": "O 1.94, O 2.12, O 2.13, Si 2.46, Si 2.46", "guest's_Bader_charge_e": 1.17, "cell's_moment_μB": 2.0, "guest's_Hirshfeld_moment_μB": 1.57, "highest_filled_level": {"over_the_film's_valence_edge_eV": 2.34, "share_on_the_guest": 0.58}, "lowest_empty_level": {"over_the_film's_valence_edge_eV": 3.9, "share_on_the_guest": 0.64}, "atoms_within_3.6_Å_of_the_guest_xyz": "O -0.02 1.70 0.93; O 0.31 -2.10 0.10; O -1.39 -1.05 -1.22; Si 1.27 -0.19 -2.09; Si -0.62 1.41 -1.92; Si -0.87 -2.61 -0.85; Si -0.78 3.00 0.27; O 0.53 0.98 -3.02; Si -2.95 -0.61 -1.62; O 0.89 -1.47 -2.97; O -2.38 2.58 0.29; O 2.87 -0.43 -2.08; C -2.58 1.10 -2.23"}}}, "+1": {"mean_from_its_crystal_eV": {"r²SCAN": 4.8, "r²SCAN+rVV10": 4.79, "PBEsol": 4.9}, "mean_from_the_free_atom_eV": {"r²SCAN": -3.12, "r²SCAN+rVV10": -3.57, "PBEsol": -4.24, "HSE06": -2.94, "DD-PBE0": -2.69}, "r²SCAN_lowest_sites": {"cell 1": {"from_its_crystal_eV": 4.69, "charge_correction_in_that_eV": 0.34, "film's_bonds_changed": {"broken": {"Si–C": 2, "Si–O": 1}, "made": {"Si–Si": 1, "Si–O": 1}}, "neighbours_Å": "O 1.89, C 2.18, C 2.23, Si 2.41, Si 2.58, O 2.76", "guest's_Bader_charge_e": 1.27, "cell's_moment_μB": 1.0, "guest's_Hirshfeld_moment_μB": 0.64, "highest_filled_level": {"over_the_film's_valence_edge_eV": 1.13, "share_on_the_guest": 0.5}, "lowest_empty_level": {"over_the_film's_valence_edge_eV": 2.2, "share_on_the_guest": 0.53}, "atoms_within_3.6_Å_of_the_guest_xyz": "O 1.16 -1.35 -0.64; C -2.03 0.77 0.17; C 0.04 0.78 2.08; Si 1.66 1.74 -0.06; Si 0.06 1.82 -1.83; Si -1.74 0.27 1.95; O -1.36 -1.09 -2.14; O -1.79 -1.37 1.94; O 1.73 2.14 -1.65; Si -2.01 2.58 -0.05; Si 0.02 2.63 2.00; O 2.87 1.36 0.92; O 2.34 -1.09 2.11; O 0.11 -3.13 1.23; O 1.03 3.25 0.68; O -0.59 1.23 -3.20; Si -0.61 -0.38 -3.42; Si 1.73 -2.68 -1.44; O 0.95 -0.74 -3.36"}, "cell 2": {"charge_correction_in_that_eV": 0.32, "film's_bonds_changed": {"broken": {"Si–C": 1, "Si–O": 2}}, "neighbours_Å": "O 1.84, O 1.90, O 2.16, C 2.17, O 2.31, Si 2.43", "guest's_Bader_charge_e": 1.79, "cell's_moment_μB": 1.0, "guest's_Hirshfeld_moment_μB": 0.71, "highest_filled_level": {"over_the_film's_valence_edge_eV": 1.24, "share_on_the_guest": 0.56}, "lowest_empty_level": {"over_the_film's_valence_edge_eV": 2.78, "share_on_the_guest": 0.49}}, "cell 3": {"from_its_crystal_eV": 4.24, "charge_correction_in_that_eV": 0.36, "film's_bonds_changed": {"broken": {"Si–C": 2}}, "neighbours_Å": "C 2.12, O 2.13, C 2.17, O 2.33, O 2.38", "guest's_Bader_charge_e": 1.59, "cell's_moment_μB": 3.0, "guest's_Hirshfeld_moment_μB": 2.44, "highest_filled_level": {"over_the_film's_valence_edge_eV": 1.26, "share_on_the_guest": 0.66}, "lowest_empty_level": {"over_the_film's_valence_edge_eV": 3.32, "share_on_the_guest": 0.61}}}}, "+2": {"mean_from_its_crystal_eV": {"r²SCAN": 6.42, "r²SCAN+rVV10": 6.38, "PBEsol": 6.23}, "mean_from_the_free_atom_eV": {"r²SCAN": -1.51, "r²SCAN+rVV10": -1.98, "PBEsol": -2.92, "HSE06": -1.41, "DD-PBE0": -1.11}, "r²SCAN_lowest_sites": {"cell 1": {"from_its_crystal_eV": 6.43, "charge_correction_in_that_eV": 1.29, "film's_bonds_changed": {"broken": {"Si–C": 2, "Si–O": 1}, "made": {"Si–Si": 1, "Si–O": 1}}, "neighbours_Å": "O 1.84, C 2.11, C 2.19, Si 2.47, Si 2.66, O 2.76", "guest's_Bader_charge_e": 1.43, "cell's_moment_μB": 0, "highest_filled_level": {"over_the_film's_valence_edge_eV": -1.01, "share_on_the_guest": 0.38}, "lowest_empty_level": {"over_the_film's_valence_edge_eV": 0.76, "share_on_the_guest": 0.52}, "atoms_within_3.6_Å_of_the_guest_xyz": "O 1.16 -1.26 -0.67; C -1.96 0.77 0.13; C 0.07 0.79 2.04; Si 1.71 1.79 -0.07; Si -1.73 0.30 1.96; Si 0.10 1.86 -1.90; O -1.33 -1.07 -2.17; O -1.73 -1.33 1.88; O 1.77 2.10 -1.67; Si -1.97 2.61 -0.08; O 0.14 -3.09 1.18; Si 0.04 2.65 1.99; O 2.90 1.35 0.89; O 2.37 -1.08 2.09; O 1.06 3.24 0.64; O -0.56 1.24 -3.23; Si 1.76 -2.66 -1.47; Si -0.58 -0.38 -3.45; O 0.98 -0.72 -3.37; Si -3.55 0.08 -0.52"}, "cell 2": {"charge_correction_in_that_eV": 1.26, "film's_bonds_changed": {"broken": {"Si–C": 1, "Si–O": 2}}, "neighbours_Å": "O 1.77, O 1.84, O 2.10, C 2.18, O 2.23, Si 2.52", "guest's_Bader_charge_e": 2.12, "cell's_moment_μB": 0, "highest_filled_level": {"over_the_film's_valence_edge_eV": -0.83, "share_on_the_guest": 0.35}, "lowest_empty_level": {"over_the_film's_valence_edge_eV": 0.95, "share_on_the_guest": 0.56}, "atoms_within_3.6_Å_of_the_guest_xyz": "O -1.54 -0.66 0.58; O 1.72 -0.19 0.65; O 0.06 1.83 1.01; C -0.29 1.16 -1.82; O 0.60 -2.14 -0.05; Si -0.37 -0.54 -2.43; Si 2.18 -1.80 0.44; Si -3.19 -0.47 0.19; Si -1.99 1.96 -1.64; Si 1.55 2.02 2.20; O 1.95 2.56 -1.19; Si -0.81 3.26 0.80; Si 0.42 -3.12 -1.47; O -1.84 2.93 -0.35; C 0.92 -1.89 -2.83; Si 0.90 2.45 -2.41"}, "cell 3": {"from_its_crystal_eV": 5.83, "charge_correction_in_that_eV": 1.33, "film's_bonds_changed": {"broken": {"Si–C": 2}}, "neighbours_Å": "C 2.08, C 2.10, O 2.11, O 2.24, O 2.25", "guest's_Bader_charge_e": 1.92, "cell's_moment_μB": 2.0, "guest's_Hirshfeld_moment_μB": 1.65, "highest_filled_level": {"over_the_film's_valence_edge_eV": -0.37, "share_on_the_guest": 0.56}, "lowest_empty_level": {"over_the_film's_valence_edge_eV": 0.63, "share_on_the_guest": 0.63}}}}, "+3": {"mean_from_its_crystal_eV": {"r²SCAN": 8.69, "r²SCAN+rVV10": 8.66, "PBEsol": 8.48}, "mean_from_the_free_atom_eV": {"r²SCAN": 0.76, "r²SCAN+rVV10": 0.3, "PBEsol": -0.66, "HSE06": 0.57, "DD-PBE0": 0.66}, "r²SCAN_lowest_sites": {"cell 1": {"from_its_crystal_eV": 8.33, "charge_correction_in_that_eV": 2.78, "film's_bonds_changed": {"broken": {"Si–C": 1, "Si–O": 2}, "made": {"Si–O": 2}}, "neighbours_Å": "O 1.80, O 1.86, O 2.05, C 2.20, Si 2.42", "guest's_Bader_charge_e": 2.09, "cell's_moment_μB": 1.0, "guest's_Hirshfeld_moment_μB": 0.71, "highest_filled_level": {"over_the_film's_valence_edge_eV": -0.88, "share_on_the_guest": 0.56}, "lowest_empty_level": {"over_the_film's_valence_edge_eV": 0.55, "share_on_the_guest": 0.51}, "atoms_within_3.6_Å_of_the_guest_xyz": "O -0.76 -1.28 -1.02; O -0.49 1.79 -0.12; O 1.87 0.73 -0.43; C 1.23 -0.62 1.72; Si -1.32 -0.05 2.03; Si 2.80 -0.22 0.69; O 0.66 1.07 -2.69; Si -0.95 -2.91 -0.64; O -0.34 -3.00 0.88; Si 2.02 1.54 -1.92; Si 0.34 -2.31 2.17; O -2.85 0.24 1.78; O -0.54 1.03 3.17; O 2.22 -1.63 -1.98; O -1.09 -1.48 2.92; Si -1.11 3.30 0.17"}, "cell 3": {"from_its_crystal_eV": 8.26, "charge_correction_in_that_eV": 2.97, "film's_bonds_changed": {"broken": {"Si–O": 1}, "made": {"Si–O": 1}}, "neighbours_Å": "O 1.94, O 2.07, O 2.15, O 2.16", "guest's_Bader_charge_e": 2.01, "cell's_moment_μB": 3.0, "guest's_Hirshfeld_moment_μB": 2.58, "highest_filled_level": {"over_the_film's_valence_edge_eV": -1.45, "share_on_the_guest": 0.67}, "lowest_empty_level": {"over_the_film's_valence_edge_eV": 0.52, "share_on_the_guest": 0.67}}}}}, "doubts": ["Some of these results are doubtful; see the notes after them."], "notes_on_the_results": {"doubts": ["No lower charge than the stablest was tried.", "At charge +1, the cells' sites rank quite differently in PBEsol than in r²SCAN, so the mean there is probably too high, and its levels unsure.", "At charge +3, the cells' sites rank quite differently in PBEsol and DD-PBE0 than in r²SCAN, so the mean there is probably too high, and its levels unsure."]}, "run_times": ["the guest's starting places, by geometry alone, 3 runs: 9 to 10 s each on 4 vCPUs (AMD EPYC 9755).", "relaxations with a learned potential, and not DFT, 24 runs (117 atoms): 3 to 23 s each on one shared H100.", "relaxations at each charge, in r²SCAN at the searches' cutoff, in our DFT code, 3 runs (117 atoms): 202 to 220 s each on one H100.", "single points in r²SCAN, then r²SCAN+rVV10, then PBEsol, with the search for lower states, in our DFT code, 15 runs (116 to 117 atoms): 46 to 616 s each on 8 vCPUs (AMD EPYC, AMD EPYC 9755).", "single points in HSE06, then DD-PBE0, with the search for lower states, in our DFT code, 3 runs (116 atoms): 15 to 24 s each on one H200.", "single points in HSE06, then DD-PBE0, with the search for lower states, in our DFT code, 12 runs (117 atoms): 31 to 88 s each on one H100.", "relaxations of the film with the guest taken out, in r²SCAN at the searches' cutoff, in our DFT code, 3 runs (116 atoms): 293 to 610 s each on 4 vCPUs (AMD EPYC 9755).", "relaxations at each charge, in r²SCAN at the searches' cutoff, in our DFT code, 2 runs (117 atoms): 1,370 to 1,797 s each on 4 vCPUs (AMD EPYC 9755).", "single points in r²SCAN, with the search for lower states, in our DFT code, 2 runs (116 atoms): 81 to 247 s each on 8 vCPUs (AMD EPYC 9755).", "the free atom in r²SCAN, in our DFT code (1 atoms): 44 s on 8 vCPUs (AMD EPYC).", "the free atom in r²SCAN+rVV10, in our DFT code (1 atoms): 45 s on 8 vCPUs (AMD EPYC).", "the free atom in PBEsol, in our DFT code (1 atoms): 18 s on 8 vCPUs (AMD EPYC).", "the free atom in HSE06, in our DFT code (1 atoms): 46 s on 8 vCPUs (AMD EPYC).", "the free atom in DD-PBE0, in our DFT code (1 atoms): 83 s on 8 vCPUs (AMD EPYC 9755).", "the guest's own crystal, relaxed in r²SCAN, in our DFT code (1 atoms): 10 s on 8 vCPUs (AMD EPYC).", "the guest's own crystal, relaxed in r²SCAN+rVV10, in our DFT code (1 atoms): 9 s on 8 vCPUs (AMD EPYC).", "the guest's own crystal, relaxed in PBEsol, in our DFT code (1 atoms): 8 s on 8 vCPUs (AMD EPYC)."]}